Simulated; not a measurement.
{"material": "amorphous Ta₅₀N₃₀Si₂₀", "nominal_atomic_percent": {"N": 30, "Si": 20, "Ta": 50}, "how_its_cells_were_made": "The learned potential PET-MAD-S 1.6 cooled 6 melts of about 100 atoms (starting temperature 3900 to 4300 K) at 86 to 94 K/ps, with its pressure corrected to DFT's, to 45% of their starting temperature, and then to 300 K in a few ps. VASP, in r²SCAN at one k-point, without spin, then relaxed each glass's atoms and volume at 0 K. Springs keep nitrogen atoms from pairing while a cell is hot, so a real melt might lose that nitrogen as gas. So fast a quench leaves more disorder than a real glass has, and the composition may really crystallise or unmix. A quench can leave far fewer Si–N bonds than a sputtered film has.", "cell": "Number 1 of 4. One cell's values scatter about the glass's.", "atoms_in_the_cell": {"N": 30, "Si": 20, "Ta": 50}, "structure": {"method": "A learned potential's quench, relaxed in r²SCAN by VASP.", "cubic_cell_side_angstrom": 11.126, "positions_angstrom": {"N": [[10.08, 4.43, 9.77], [4.64, 2.15, 5.39], [3.73, 7.82, 6.31], [5.38, 6.77, 3.56], [9.04, 7.4, 6.85], [6.12, 0.35, 2.63], [0.41, 9.7, 2.1], [8.94, 5.76, 0.67], [10.23, 9.84, 9.41], [2.4, 3.48, 10.81], [0.61, 8.19, 7.77], [7.93, 5.82, 3.07], [3.13, 6.11, 9.84], [0.84, 5.84, 1.43], [6.15, 2.89, 1.87], [2.77, 0.25, 8.47], [1.01, 4.57, 8.2], [1.89, 6.23, 5.53], [5.3, 4.12, 4.08], [2.81, 4.23, 2.48], [3.43, 8.67, 8.78], [2.74, 9.18, 3.05], [6.92, 5.65, 6.01], [0.54, 7.26, 3.73], [1.11, 7.94, 10.63], [4.89, 5.33, 0.82], [7.72, 8.49, 9.14], [7.84, 3.09, 10.94], [8.4, 8.69, 4.27], [7.19, 2.78, 5.7]], "Si": [[2.67, 1.08, 3.32], [5.88, 4.84, 8.74], [2.45, 11.05, 5.31], [9.92, 10.97, 7.98], [10.6, 3.51, 2.87], [8.52, 9.94, 1.29], [10.32, 5.13, 8.14], [5.43, 2.49, 8.61], [10.06, 2.31, 6.87], [5.62, 7.01, 0.3], [6.14, 10.02, 5.73], [10.22, 2.29, 0.73], [0.73, 0.66, 10.84], [5.93, 0.79, 10.34], [4.1, 10.51, 10.81], [3.12, 5.21, 6.22], [1.66, 3.42, 6.92], [10.24, 4.56, 5.15], [9.97, 0.21, 5.01], [5.84, 11.08, 7.97]], "Ta": [[4.25, 6.86, 8.08], [0.53, 9.76, 6.3], [10.78, 6.25, 10.85], [8.13, 5.02, 9.98], [9.93, 6.22, 2.48], [3.32, 4.2, 8.82], [0.95, 1.22, 8.14], [0.73, 2.08, 4.93], [7.75, 10.69, 3.69], [7.75, 0.99, 6.68], [8.65, 9.37, 6.22], [2.37, 10.46, 1.44], [1.26, 5.24, 3.58], [8.19, 4.12, 6.93], [7.13, 7.83, 2.83], [8.94, 2.26, 9.29], [0.57, 3.23, 9.93], [1.37, 7.84, 1.83], [4.5, 10.34, 3.73], [5.98, 9.78, 1.23], [8.36, 6.67, 5.03], [3.24, 1.65, 10.12], [8.84, 2.43, 4.44], [6.0, 5.1, 2.54], [10.4, 8.9, 3.8], [8.1, 7.66, 11.12], [4.62, 1.3, 1.52], [5.43, 4.0, 6.2], [8.31, 4.0, 1.73], [6.15, 2.22, 3.87], [1.37, 6.57, 8.83], [1.62, 2.57, 1.58], [11.09, 6.99, 5.97], [5.68, 8.9, 9.43], [3.35, 3.39, 4.26], [2.71, 5.23, 0.68], [5.56, 7.42, 5.5], [3.79, 9.8, 7.07], [10.54, 0.34, 2.33], [5.79, 3.53, 11.01], [8.05, 10.49, 9.77], [3.31, 8.06, 10.82], [2.38, 8.2, 4.84], [7.64, 1.33, 1.12], [4.2, 7.89, 2.44], [10.65, 9.26, 0.18], [7.17, 6.85, 7.93], [9.78, 7.94, 8.65], [3.67, 1.59, 7.05], [1.51, 9.75, 9.09]]}}, "density": {"method": "The volume that VASP's r²SCAN gave after the learned potential's quench.", "known_error": "Against 31 measured amorphous metals it was 3% high on average, and its root-mean-square error in a change was 9%.", "g_per_cm3": 12.1}, "resistivity": {"method": "Calculated by the Kubo–Greenwood formula, in r²SCAN without spin, by our plane-wave PAW DFT code, at 500 eV on a shifted 3×3×3 mesh. The formula's delta function is broadened to a half-width of 0.1 eV at 1/e of its height. The conductivity is averaged over the axes. The structure is VASP's relaxed one, with no thermal motion, so the temperature enters only by the Fermi function. Spin–orbit coupling, localisation beyond the cell, and a real sample's impurities, voids and surfaces are left out.", "known_error": "It narrowly missed our bar on 93 measured amorphous metals with under 40% of Mn, Fe and Co. It was about 10% low on average, and the root-mean-square error of the logarithm was 26% (32% among films), against 53% for one constant. By a split made afterwards, the 71 that are based on transition metals give 21% against 28%, with 83% of clearly different pairs in the right order, where our bar is 85%. All ten that measure over 300 µΩ cm came out at 0.4 to 0.7 of that. Only one of the 93 held nitrogen, and none was a boride or phosphide of an early transition metal.", "cautions": ["Some of these results are doubtful; see the notes after them."], "at_300_k_microohm_cm": 300.0, "at_other_broadenings_microohm_cm": {"0.05 eV": 349.0, "0.2 eV": 257.0, "0.4 eV": 230.0}, "notes_on_the_results": {"cautions": ["In this cell, the program found no broadening at which the conductivity is level at 300 K.", "The ten checked alloys that were calculated at over 200 µΩ cm came out at 0.5 to 1.4 of their measured values, and mostly too low."]}}, "density_of_states": {"method": "Our sums over the same levels, in r²SCAN without spin, by our plane-wave PAW DFT code, each broadened by exp(−x²/s²) with s = 0.15 eV, and counting both spins.", "known_error": "It wasn't checked against measurements. A measured Sommerfeld coefficient is larger than the bare one, by the electrons' coupling to vibrations and spins.", "at_the_fermi_level_per_ev_and_atom": 0.34}, "run_times": ["r²SCAN ground state and Kubo–Greenwood sums in our DFT code (100 atoms): 172 s on 16 vCPUs (AMD EPYC)."]}